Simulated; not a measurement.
{"series": "Nb on B's site in different crystals", "what_changes": "the host, in order of its band gap", "about": "These values are gathered from the members' own records, and the series may have further members that aren't given here. A pair of members is compared in the methods that have both. The methods disagree on it if two put it in opposite orders, each by more than any stated margin, and it's otherwise too close to tell if one is within that margin. Signs are counted likewise. A percentage is null where the mean size is within the margin. Agreement between methods doesn't show that they're right.", "quantities": [{"quantity": "the donor level, at which it stops being positive, in eV below the conduction-band bottom", "methods_and_checks": ["Each member is one guest atom in a supercell at one k-point, corrected for the cell's size, and usually by a larger cell in r²SCAN, which in narrow gaps has four. With VASP its structures were searched for in PBEsol and relaxed in r²SCAN, with rVV10 where that is named. The hybrids HSE06 and DD-RSH-CAM, in our DFT code, start mainly from those and from each other's, and r²SCAN's levels are set against HSE06's band edges, so the three aren't independent. Spin–orbit coupling is left out. Where an element has several sites, members may be on different ones. A value that isn't settled is left out, and the members' own records have further doubts. On 104 measured levels r²SCAN was 14% of the gap off on average, which passed our mark. It missed on 3d metals on a site and in Ge. On 105 measured levels HSE06 was 13% of the gap off on average, which passed our mark. It missed on 3d metals on a site, on interstitials and in Ge. On 98 measured levels DD-RSH-CAM was 16% of the gap off on average, which passed our mark. It missed on 3d metals on a site, on interstitials, in Ge, on single acceptors, on interstitial hydrogen and on 3d metals. The tests of the method as it's run here weren't blind: the calculation, and our rules for which values count, were refined after results on those cases had been seen, though nothing was fitted to them. In earlier blind tests against measurement, all three passed our mark on hydrogen and missed it on single donors, and r²SCAN passed it on 3d metals and missed it on single acceptors. A level in the gap is never negative, so the tally of signs says nothing here."], "members": [{"member": "BAs (F-43m)", "note": "It was also given starting structures that our other runs suggested, which other members may have lacked.", "r²SCAN": 1.37, "HSE06": 1.45, "DD-RSH-CAM": 1.3}, {"member": "BP (F-43m)", "r²SCAN": 1.3, "HSE06": 1.35, "DD-RSH-CAM": 1.33}, {"member": "Al7BN8 (Cm)", "r²SCAN": 1.86, "HSE06": 1.96, "DD-RSH-CAM": 2.33}, {"member": "BN (P6_3/mmc)", "r²SCAN+rVV10": 2.71, "HSE06": 2.72, "DD-RSH-CAM": 3.3}, {"member": "BN (F-43m)", "r²SCAN": 2.26, "HSE06": 2.42, "DD-RSH-CAM": 2.79}], "agreement": {"margin": 0.05, "all methods": {"on_each_member's_sign": {"agree": 5, "disagree": 0}, "on_each_pair's_order": {"agree": 9, "disagree": 0, "too_close_to_tell": 1}}, "DD-RSH-CAM against HSE06": {"on_each_member's_sign": {"agree": 5, "disagree": 0}, "on_each_pair's_order": {"agree": 9, "disagree": 0, "too_close_to_tell": 1}, "mean_difference": 0.23, "mean_absolute_difference_as_percent_of_the_mean_size": 15.1, "mean_absolute_difference_in_changes_between_members_as_percent_of_their_mean_size": 49.9}, "r²SCAN against HSE06": {"on_each_member's_sign": {"agree": 4, "disagree": 0}, "on_each_pair's_order": {"agree": 6, "disagree": 0}, "mean_difference": -0.0975, "mean_absolute_difference_as_percent_of_the_mean_size": 5.4, "mean_absolute_difference_in_changes_between_members_as_percent_of_their_mean_size": 9.4}}}, {"quantity": "the acceptor level, at which it turns negative, in eV above the valence-band top", "methods_and_checks": ["Each member is one guest atom in a supercell at one k-point, corrected for the cell's size, and usually by a larger cell in r²SCAN, which in narrow gaps has four. With VASP its structures were searched for in PBEsol and relaxed in r²SCAN, with rVV10 where that is named. The hybrids HSE06 and DD-RSH-CAM, in our DFT code, start mainly from those and from each other's, and r²SCAN's levels are set against HSE06's band edges, so the three aren't independent. Spin–orbit coupling is left out. Where an element has several sites, members may be on different ones. A value that isn't settled is left out, and the members' own records have further doubts. On 104 measured levels r²SCAN was 14% of the gap off on average, which passed our mark. It missed on 3d metals on a site and in Ge. On 105 measured levels HSE06 was 13% of the gap off on average, which passed our mark. It missed on 3d metals on a site, on interstitials and in Ge. On 98 measured levels DD-RSH-CAM was 16% of the gap off on average, which passed our mark. It missed on 3d metals on a site, on interstitials, in Ge, on single acceptors, on interstitial hydrogen and on 3d metals. The tests of the method as it's run here weren't blind: the calculation, and our rules for which values count, were refined after results on those cases had been seen, though nothing was fitted to them. In earlier blind tests against measurement, all three passed our mark on hydrogen and missed it on single donors, and r²SCAN passed it on 3d metals and missed it on single acceptors. A level in the gap is never negative, so the tally of signs says nothing here."], "members": [{"member": "BAs (F-43m)", "note": "It was also given starting structures that our other runs suggested, which other members may have lacked.", "r²SCAN": 1.47, "HSE06": 1.5, "DD-RSH-CAM": 1.36}, {"member": "BP (F-43m)", "note": "None was found in each method."}, {"member": "Al7BN8 (Cm)", "r²SCAN": 4.68, "HSE06": 4.57, "DD-RSH-CAM": 5.15}, {"member": "BN (P6_3/mmc)", "r²SCAN+rVV10": 4.48, "HSE06": 4.47, "DD-RSH-CAM": 5.33}, {"member": "BN (F-43m)", "note": "None was found in each method."}], "agreement": {"margin": 0.05, "all methods": {"on_each_member's_sign": {"agree": 3, "disagree": 0}, "on_each_pair's_order": {"agree": 2, "disagree": 1}}, "DD-RSH-CAM against HSE06": {"on_each_member's_sign": {"agree": 3, "disagree": 0}, "on_each_pair's_order": {"agree": 2, "disagree": 1}, "mean_difference": 0.433, "mean_absolute_difference_as_percent_of_the_mean_size": 15.0, "mean_absolute_difference_in_changes_between_members_as_percent_of_their_mean_size": 32.6}, "r²SCAN against HSE06": {"on_each_member's_sign": {"agree": 2, "disagree": 0}, "on_each_pair's_order": {"agree": 1, "disagree": 0}, "mean_difference": 0.04, "mean_absolute_difference_as_percent_of_the_mean_size": 2.3, "mean_absolute_difference_in_changes_between_members_as_percent_of_their_mean_size": 4.6}}}, {"quantity": "formation energy from the elements at 0 K, with the Fermi level in mid-gap, in eV", "methods_and_checks": ["The guest comes from its element at 0 K, and any atom that it replaces returns to its own, so no compound limits their chemical potentials. The Fermi level is in the middle of HSE06's gap, and each method has its own lowest charge there. The elements have r²SCAN's structures and magnetic orders in each method, but for weak moments and moves worth under 0.05 eV, and any change that r²SCAN found in a larger supercell is added in each. Unless it's noted otherwise, the r²SCAN and rev-vdW-DF2 values are VASP's, shifted by our DFT code's difference from it on single points in r²SCAN. The HSE06 value comes from the same code and supercells as its levels, with no dispersion forces. The rev-vdW-DF2 value comes from single points in VASP on r²SCAN's structures and spins, at each charge within 0.5 eV of the lowest in r²SCAN. HSE06's and rev-vdW-DF2's formation energies haven't been checked against measurements."], "members": [{"member": "BAs (F-43m)", "note": "The charge in mid-gap is 0 in r²SCAN, 0 in HSE06, +1 in rev-vdW-DF2. HSE06's value rests on elemental Nb, and a hybrid is poorly suited to a metal with partly filled d bands. It was also given starting structures that our other runs suggested, which other members may have lacked.", "r²SCAN": 4.38, "HSE06": 4.33, "rev-vdW-DF2": 4.59}, {"member": "BP (F-43m)", "note": "HSE06's value rests on elemental Nb, and a hybrid is poorly suited to a metal with partly filled d bands.", "r²SCAN": 5.28, "HSE06": 5.21, "rev-vdW-DF2": 5.51}, {"member": "Al7BN8 (Cm)", "note": "The charge in mid-gap is +2 in r²SCAN, +1 in HSE06, +2 in rev-vdW-DF2. HSE06's value rests on elemental Nb, and a hybrid is poorly suited to a metal with partly filled d bands.", "r²SCAN": -0.08, "HSE06": -0.09, "rev-vdW-DF2": 0.49}, {"member": "BN (P6_3/mmc)", "note": "HSE06's value rests on elemental Nb, and a hybrid is poorly suited to a metal with partly filled d bands.", "r²SCAN+rVV10": 5.66, "HSE06": 5.76, "rev-vdW-DF2": 5.89}, {"member": "BN (F-43m)", "note": "HSE06's value rests on elemental Nb, and a hybrid is poorly suited to a metal with partly filled d bands.", "r²SCAN": 10.09, "HSE06": 9.96, "rev-vdW-DF2": 10.37}], "agreement": {"margin": 0.1, "all methods": {"on_each_member's_sign": {"agree": 4, "disagree": 0, "too_close_to_tell": 1}, "on_each_pair's_order": {"agree": 10, "disagree": 0}}, "rev-vdW-DF2 against HSE06": {"on_each_member's_sign": {"agree": 4, "disagree": 0, "too_close_to_tell": 1}, "on_each_pair's_order": {"agree": 10, "disagree": 0}, "mean_difference": 0.336, "mean_absolute_difference_as_percent_of_the_mean_size": 6.6, "mean_absolute_difference_in_changes_between_members_as_percent_of_their_mean_size": 4.9}, "r²SCAN against HSE06": {"on_each_member's_sign": {"agree": 3, "disagree": 0, "too_close_to_tell": 1}, "on_each_pair's_order": {"agree": 6, "disagree": 0}, "mean_difference": 0.065, "mean_absolute_difference_as_percent_of_the_mean_size": 1.3, "mean_absolute_difference_in_changes_between_members_as_percent_of_their_mean_size": 1.2}}}]}